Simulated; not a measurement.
{"formula": "AsSe2", "space_group": "C2/m", "property": "Seebeck coefficient against doping and temperature", "of": {"carriers": "electrons"}, "method": {"name": "Boltzmann equation at a constant relaxation time, on HSE06's bands with spin–orbit coupling, as our own script fitted them to its levels and r²SCAN's", "program": "The DFT code and BoltzTraP2 26.3.1", "known_error": "In our tests on 16 doped crystals with gaps under 1 eV in r²SCAN, it missed 66 measured coefficients by 20 μV/K in the median, and nine in ten by under 70. Our checks add no k-points between the lines that a note describes, so a value can occasionally be off by several times what they show, above all where many bands cross near an edge, as in a supercell."}, "notes": ["Each mass is that of one parabolic band with as many electrons and the same conductivity or Seebeck coefficient. Those are of the electrons alone, and count the undoped crystal's own among them.", "The values without an axis are for grains of all orientations side by side. In so low a symmetry the axes are the conductivity's principal ones, which are found anew at each doping and temperature.", "While one sign of carrier conducts, the coefficient depends on how the relaxation time changes with energy, and not on its length. The second set of values has scattering in proportion to the density of states, which in doped crystals missed measurements by more, nearly always falling short, and sometimes had the wrong sign.", "The highest power factor is sought among the dopings of 10¹⁷ to 10²¹ per cm³ that give the coefficient the carriers' own sign, and leave the Fermi level within 0.5 eV of the gap.", "Doping only moves the Fermi level in the static crystal's bands, which is crude at 10²¹ per cm³. Phonon drag and polarons are left out, and whether the crystal can be so doped or so heated isn't calculated."], "caution": "Some of these results are doubtful; see the notes after them.", "values": {"net_doping_per_cm3": [1e+18, 1e+19, 1e+20, 1e+21], "seebeck_coefficient_microvolt_per_K": {"300 K": [-511, -317, -145, -39], "600 K": [-611, -414, -224, -75], "900 K": [-612, -467, -273, -103]}, "seebeck_coefficient_with_scattering_by_density_of_states_microvolt_per_K": {"300 K": [-420, -232, -91, -3], "600 K": [-537, -341, -161, -23], "900 K": [-515, -398, -208, -46]}, "seebeck_coefficient_by_axis_microvolt_per_K": {"best conducting": {"300 K": [-515, -321, -149, -37], "600 K": [-614, -417, -226, -70], "900 K": [-609, -466, -272, -97]}, "second": {"300 K": [-504, -310, -137, -40], "600 K": [-604, -407, -218, -77], "900 K": [-600, -464, -271, -108]}, "third": {"300 K": [-517, -323, -148, -48], "600 K": [-616, -418, -228, -89], "900 K": [-662, -477, -284, -120]}}, "conductivity_over_relaxation_time_1e18_per_ohm_m_s": {"300 K": [0.091, 0.91, 8.8, 64], "600 K": [0.081, 0.81, 7.8, 60], "900 K": [0.075, 0.71, 6.9, 54]}, "conductivity_over_relaxation_time_by_axis_1e18_per_ohm_m_s": {"best conducting": {"300 K": [0.15, 1.5, 15, 110], "600 K": [0.14, 1.4, 13, 100], "900 K": [0.13, 1.2, 12, 90]}, "second": {"300 K": [0.096, 0.95, 8.8, 58], "600 K": [0.08, 0.8, 7.6, 55], "900 K": [0.073, 0.68, 6.5, 51]}, "third": {"300 K": [0.03, 0.3, 3.0, 22], "600 K": [0.028, 0.28, 2.7, 22], "900 K": [0.026, 0.25, 2.4, 21]}}, "undoped_seebeck_coefficient_microvolt_per_K": {"600 K": 47, "900 K": 39}, "undoped_seebeck_coefficient_with_scattering_by_density_of_states_microvolt_per_K": {"600 K": 269, "900 K": 232}, "undoped_seebeck_coefficient_by_axis_microvolt_per_K": {"best conducting": {"600 K": 87, "900 K": 58}, "second": {"600 K": 149, "900 K": 127}, "third": {"600 K": -973, "900 K": -656}}, "undoped_conductivity_over_relaxation_time_1e18_per_ohm_m_s": {"600 K": 0.0005, "900 K": 0.027}, "undoped_conductivity_over_relaxation_time_by_axis_1e18_per_ohm_m_s": {"best conducting": {"600 K": 0.00087, "900 K": 0.046}, "second": {"600 K": 0.00054, "900 K": 0.029}, "third": {"600 K": 8.8e-05, "900 K": 0.0049}}, "undoped_carriers_of_each_sign_per_cm3": {"600 K": 2900000000000000.0, "900 K": 1.7e+17}, "fermi_level_above_the_conduction_band_bottom_eV": {"300 K": [-0.08, -0.02, 0.07, 0.26], "600 K": [-0.23, -0.11, 0.03, 0.25], "900 K": [-0.4, -0.22, -0.03, 0.22]}, "conductivity_mass_in_electron_masses": {"300 K": [0.31, 0.31, 0.32, 0.44], "600 K": [0.35, 0.35, 0.36, 0.47], "900 K": [0.4, 0.4, 0.41, 0.52]}, "seebeck_mass_in_electron_masses": {"300 K": [1.1, 1.2, 1.3, 1.3], "600 K": [1.2, 1.2, 1.3, 1.3], "900 K": [1.3, 1.3, 1.3, 1.2]}, "highest_power_factor_over_relaxation_time_1e10_W_per_m_K2_s": {"300 K": 19, "600 K": 45, "900 K": 68}, "doping_at_that_power_factor_per_cm3": {"300 K": 1e+20, "600 K": 3e+20, "900 K": 4e+20}, "seebeck_coefficient_at_that_power_factor_microvolt_per_K": {"300 K": -135, "600 K": -150, "900 K": -163}, "gap_of_these_bands_eV": 1.06}, "structure": {"cell": {"a": 15.691, "b": 3.849, "c": 12.05, "beta": 124.97}, "sites": [["As", "4i", 0.1293, 0, 0.4377], ["As", "4i", 0.1836, 0, 0.0597], ["Se", "4i", 0.1675, 0, 0.8498], ["Se", "4i", 0.2973, 0, 0.6496], ["Se", "4i", 0.4084, 0, 0.4375], ["Se", "4i", 0.467, 0, 0.0671]], "relaxed_in": "r²SCAN+rVV10", "starting_structure": "a guess, made by putting other elements into another crystal's structure, and relaxing or resizing it with learned potentials"}, "ground_state": {"method": "r²SCAN+rVV10", "program": "dft", "energy_above_hull_meV_per_atom": 37, "magnetic_order": "none"}, "notes_on_the_results": {"notes": ["The bands are r²SCAN's, corrected by a fit to HSE06's own levels at 41 k-points. Near the edges the fit misses a point that is left out of it by about 5 meV, on average.", "The bands have a gap of 1.06 eV, against a gap of 0.74 eV in r²SCAN with spin–orbit coupling.", "Within 0.3 eV of their bottom, the conduction bands have minima at a point near k = (0.56, 0, −0.56) (2 valleys), at a point near k = (0.82, 0.22, −0.42) (4 valleys, 0.03 eV higher), at a point near k = (1, 0.23, −0.5) (2 valleys, 0.16 eV higher), at a point near k = (0.73, 0, 0.03) (2 valleys, 0.27 eV higher) and further off at other points. Here k is in the reciprocal axes of the conventional cell. Valleys with a barrier of under 15 meV between them count as one. Where two bands cross, the interpolation can make the crossing look like a valley.", "The sums count the calculated bands' states within 1.2 eV of the band edges, with BoltzTraP2's limit on the Fermi function's argument (fd._FD_XMAX) set to 60. For the second set, our script finds the mean squared velocity at each energy in bins of 0.005 meV, on up to eight randomly shifted k-meshes.", "BoltzTraP2 interpolated the bands from 1,308 k-points that symmetry leaves distinct, and misses further points near the edges by about 1 meV. The crystal's lattice planes lie up to 9.9 Å apart, so each k-point near a band edge was put on a line of 12 across the zone, at right angles to those planes. As a check, the sums were repeated with lines of half as many, and with a Fourier series that is smoother from one line to the next, each time with other random shifts. That changes the given tables of Seebeck coefficients and conductivities by 2% or less, with a coefficient's size taken as at least 86 μV/K and at most 500.", "The undoped crystal's own electrons and holes change the coefficient by 10 μV/K or more up to 10¹⁸ per cm³ at 900 K, and the second set's often at heavier doping and lower temperature too. Those values hang on the gap, and on giving electrons and holes the same relaxation time.", "The undoped values hang on the gap, and the coefficient above all on the assumption that electrons and holes have the same relaxation time. At 600 K they hold only for a perfect crystal, since a real one's defects can outnumber so few carriers. At 300 K so few carriers cross the gap that they aren't given.", "The remaining notes are on the crystal's structure and ground state.", "Another structure of this formula, one from Alexandria in space group C2, lies 22 meV per atom below the crystal.", "At its size, the gap in r²SCAN+rVV10 is typically 20 to 40% too narrow, by our tests, and can be under half the real one."]}, "run_times": {"this_property": ["r²SCAN single point, 2 runs (12 atoms): 8 s (36 k-points) and 14 s (120 k-points) on 4 vCPUs (AMD EPYC).", "r²SCAN single point with band energies, 2 runs (12 atoms, 80 k-points): 11 s (bands at 61 k-points) and 14 s (bands at 149 k-points) on 16 vCPUs (AMD EPYC).", "r²SCAN single point with band energies, 2 runs (12 atoms, 80 k-points): 11 s (bands at 15 k-points) and 13 s (bands at 30 k-points) on 4 vCPUs (AMD EPYC).", "r²SCAN+SOC single point with band energies, 15 runs (12 atoms, 81 k-points): from 19 s (bands at 11 k-points) to 49 s (bands at 67 k-points) on 16 vCPUs (AMD EPYC), summing to 9.4 min.", "Gaussian-process model of a hybrid's correction to the bands, 3 runs: 3 to 4 s each on 4 vCPUs (Intel Xeon), summing to 10 s.", "HSE06+SOC single point with band energies, 5 runs (12 atoms, 24 k-points, bands at 6 k-points, light settings): 74 to 97 s each on 32 vCPUs (AMD EPYC), summing to 6.8 min.", "r²SCAN+SOC single point with band energies, 8 runs (12 atoms, 81 k-points): from 34 s to 79 s (both of those: bands at 75 k-points) on 16 vCPUs (Intel Xeon), summing to 6.7 min.", "BoltzTraP2, band interpolation and Boltzmann transport, 3 runs (12 atoms, 9 bands): from 24 s to 61 s (both of those: 1,308 irreducible k-points) on 4 vCPUs (AMD EPYC), summing to 2.2 min.", "BoltzTraP2, band interpolation and search for valleys (12 atoms, 9 bands, 711 irreducible k-points): 21 s on 4 vCPUs (AMD EPYC).", "Together these used 8.2 vCPU-hours."]}}